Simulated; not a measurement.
{"formula": "Zr4Fe3Ru", "space_group": "P4/mmm", "property": "orbital make-up of the electronic states", "method": {"name": "r²SCAN, with Löwdin's projections of the states", "program": "our DFT code", "known_error": "In our tests on 61 crystals, our DFT code and VASP agreed within 0.05 eV on a centre and 1 point on a share nine times in ten, but another choice of orbitals often changes a share by 10 to 60% of itself, and typically moves a centre by 0.1 eV, or by 0.3 for an early metal's d and 0.7 for a metal's p."}, "notes": ["Our DFT code projects the states on free atoms' orbitals, made orthogonal by Löwdin's method, and our own script averages over energy, so counts and shares are approximate.", "A shell's centre is the mean energy of the middle 80% of its filled states, over all its element's atoms, and its marks are the means around their 10% and 90% points. Its count includes its share of the bonds, so a formally empty shell has one too.", "Energies are from the Fermi level, and states are counted down to −12 eV, or −17 for Zr 4d. A shell may have gaps between its marks, so its centre is a mean and needn't be a level. Weight in a distant band can pull a mark far out, and the centre too.", "Densities of states are of both spins, and are converged to about 5%, except beside narrow peaks and in dips. Those at the Fermi level are averaged over about 0.1 eV, so beside a steep edge they take in its tail.", "The rest of the states lies in shells that aren't named, such as most elements' outer s, or in no orbital, as between the atoms. Most metals' empty p shells aren't projected on, so their neighbours' counts and shares take in part of that weight.", "The remaining notes are on the crystal's structure and ground state.", "r²SCAN puts the magnetic metals Cr, Fe and Co too low in energy beside many of their compounds, so one that has been made can seem unstable, most of all where that element is among its competing phases.", "r²SCAN can give a metal moments that are too large, or that the real one lacks, and can choose the wrong order."], "structure": {"cell": {"a": 3.22, "c": 12.712}, "sites": [["Zr", "2g", 0, 0, 0.1236], ["Zr", "2g", 0, 0, 0.3705], ["Fe", "1c", 0.5, 0.5, 0], ["Fe", "2h", 0.5, 0.5, 0.2479], ["Ru", "1d", 0.5, 0.5, 0.5]], "relaxed_in": "r²SCAN", "starting_structure": "a calculated one from the Alexandria database"}, "values": {"filled_shells": {"Zr 4d": {"electrons_per_atom": 3.1, "centre_eV": -2.27, "lower_mark_eV": -3.9, "upper_mark_eV": -0.7}, "Fe 3d": {"electrons_per_atom": 6.9, "centre_eV": -1.58, "lower_mark_eV": -2.9, "upper_mark_eV": -0.5}, "Ru 4d": {"electrons_per_atom": 7.4, "centre_eV": -2.62, "lower_mark_eV": -4.0, "upper_mark_eV": -1.3}}, "states_at_the_fermi_level_per_eV_per_atom": 0.31, "mean_states_per_eV_per_atom_in_ranges_from_the_fermi_level": {"−1.5 to 0 eV": 1.34, "−0.3 to 0 eV": 0.43, "0 to 0.3 eV": 0.37, "0 to 1.5 eV": 0.7}, "shares_at_the_fermi_level_percent": {"Zr 4d": 39, "Fe 3d": 35, "Ru 4d": 5, "the rest": 21}, "states_at_the_fermi_level_per_eV_per_atom_of_its_element": {"Zr 4d": 0.24, "Fe 3d": 0.29, "Ru 4d": 0.13}}, "ground_state": {"method": "r²SCAN", "program": "our DFT code", "energy_above_hull_meV_per_atom": 88, "magnetic_order": "antiferromagnetic"}, "notes_on_the_results": {"notes": ["Within 1.5 eV of the Fermi level the density of states, per eV and atom and averaged over about 0.1 eV, is highest (1.88) at the lower end of that range. Within 1.5 eV of the Fermi level it is lowest (0.31) at the Fermi level."]}, "run_times": {"this_property": ["Our DFT code, r²SCAN single point with density of states (16 atoms, 363 k-points, 1,200-point k-mesh for the density of states, spin-polarised): 65 s on 16 vCPUs (AMD EPYC)."]}}